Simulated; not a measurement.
{"formula": "C8H16Br2CuN8O2", "space_group": "P2_1/c", "property": "electric field gradients and quadrupole couplings", "method": {"name": "r²SCAN+rVV10", "program": "dft", "known_error": "In our tests on 74 crystals, none a known magnet or with a U, 83 quadrupole couplings lay typically 10% from the measured ones, but small ones can be far off, and in four salts with nearly degenerate d orbitals Fe's Mössbauer splittings were mostly 1.6 to 3 times too large."}, "notes": ["The gradients are for atoms at rest. Vzz is the tensor's principal value of largest size. A coupling is the size of eQVzz/h, for the isotope's tabulated quadrupole moment Q (Stone, IAEA, INDC(NDS)-0833, 2021). A site's number counts its element's sites in the structure's order.", "The gradients are those of the magnetic state, whose order, uneven filling of the orbitals or slight distortion can give a site a gradient or an asymmetry that the structure's symmetry forbids. Where it makes a site's atoms differ, the largest is given. An NQR line leaves out the hyperfine field of that order, which would split it.", "Our tests had no ²H, and no ¹⁴N in a molecule. Where water or a CH₃, NH₃ or NH₄ group turns, a measured coupling is an average, and can be far smaller.", "The remaining notes are on the crystal's structure and ground state.", "Without a U, the gap in r²SCAN+rVV10 of a compound with moments on an open d shell can be several times too narrow.", "r²SCAN+rVV10 can choose the wrong magnetic order, or give one to a crystal that really has none."], "caution": "Some of these results are doubtful; see the notes after them.", "values": {"sites": {"Cu": {"Vzz_1e21_V_per_m2": -9.01, "asymmetry": 0.13, "Vzz_axis": "at 89° to its shortest bond (to N)", "isotope": "63Cu", "quadrupole_coupling_size_MHz": 47.9, "highest_NQR_line_MHz": 24.0}, "C1": {"Vzz_1e21_V_per_m2": -2.83, "asymmetry": 0.54}, "C2": {"Vzz_1e21_V_per_m2": 4.37, "asymmetry": 0.15}, "C3": {"Vzz_1e21_V_per_m2": 3.31, "asymmetry": 0.44}, "C4": {"Vzz_1e21_V_per_m2": 4.11, "asymmetry": 0.1}, "O": {"Vzz_1e21_V_per_m2": -19.1, "asymmetry": 0.88, "isotope": "17O", "quadrupole_coupling_size_MHz": 11.8, "highest_NQR_line_MHz": 3.19}, "N1": {"Vzz_1e21_V_per_m2": -9.68, "asymmetry": 0.42, "isotope": "14N", "quadrupole_coupling_size_MHz": 4.78, "highest_NQR_line_MHz": 4.1}, "N2": {"Vzz_1e21_V_per_m2": 5.64, "asymmetry": 0.87, "isotope": "14N", "quadrupole_coupling_size_MHz": 2.79, "highest_NQR_line_MHz": 2.7}, "N3": {"Vzz_1e21_V_per_m2": -8.55, "asymmetry": 0.75, "isotope": "14N", "quadrupole_coupling_size_MHz": 4.23, "highest_NQR_line_MHz": 3.96}, "N4": {"Vzz_1e21_V_per_m2": -4.78, "asymmetry": 0.9, "isotope": "14N", "quadrupole_coupling_size_MHz": 2.36, "highest_NQR_line_MHz": 2.3}, "H1": {"Vzz_1e21_V_per_m2": 2.71, "asymmetry": 0.07, "isotope": "2H", "quadrupole_coupling_size_MHz": 0.187, "highest_NQR_line_MHz": 0.144}, "H2": {"Vzz_1e21_V_per_m2": 2.8, "asymmetry": 0.08, "isotope": "2H", "quadrupole_coupling_size_MHz": 0.194, "highest_NQR_line_MHz": 0.149}, "H3": {"Vzz_1e21_V_per_m2": 2.62, "asymmetry": 0.09, "isotope": "2H", "quadrupole_coupling_size_MHz": 0.181, "highest_NQR_line_MHz": 0.14}, "H4": {"Vzz_1e21_V_per_m2": 2.51, "asymmetry": 0.07, "isotope": "2H", "quadrupole_coupling_size_MHz": 0.174, "highest_NQR_line_MHz": 0.133}, "H5": {"Vzz_1e21_V_per_m2": 2.6, "asymmetry": 0.06, "isotope": "2H", "quadrupole_coupling_size_MHz": 0.18, "highest_NQR_line_MHz": 0.137}, "H6": {"Vzz_1e21_V_per_m2": 2.61, "asymmetry": 0.09, "isotope": "2H", "quadrupole_coupling_size_MHz": 0.18, "highest_NQR_line_MHz": 0.139}, "H7": {"Vzz_1e21_V_per_m2": 2.79, "asymmetry": 0.08, "isotope": "2H", "quadrupole_coupling_size_MHz": 0.193, "highest_NQR_line_MHz": 0.148}, "H8": {"Vzz_1e21_V_per_m2": 2.64, "asymmetry": 0.08, "isotope": "2H", "quadrupole_coupling_size_MHz": 0.182, "highest_NQR_line_MHz": 0.14}, "Br": {"Vzz_1e21_V_per_m2": 28.5, "asymmetry": 0.23, "isotope": "79Br", "quadrupole_coupling_size_MHz": 213, "highest_NQR_line_MHz": 107}}}, "structure": {"cell": {"a": 10.743, "b": 8.287, "c": 8.877, "beta": 105.77}, "sites": [["Cu", "2a", 0, 0, 0], ["C", "4e", 0.1375, 0.0128, 0.3431], ["C", "4e", 0.2135, 0.5435, 0.1323], ["C", "4e", 0.3321, 0.6503, 0.1747], ["C", "4e", 0.4872, 0.2194, 0.4118], ["O", "4e", 0.4022, 0.6192, 0.0648], ["N", "4e", 0.0142, 0.6945, 0.7794], ["N", "4e", 0.0587, 0.5621, 0.7227], ["N", "4e", 0.0622, 0.702, 0.9284], ["N", "4e", 0.139, 0.5717, 0.9708], ["H", "4e", 0.1514, 0.5677, 0.2083], ["H", "4e", 0.1887, 0.1243, 0.3417], ["H", "4e", 0.2392, 0.0842, 0.6403], ["H", "4e", 0.3044, 0.7217, 0.6716], ["H", "4e", 0.3883, 0.6201, 0.2944], ["H", "4e", 0.4183, 0.1955, 0.2977], ["H", "4e", 0.442, 0.1907, 0.5043], ["H", "4e", 0.4852, 0.6526, 0.5816], ["Br", "4e", 0.2226, 0.0857, 0.0165]], "relaxed_in": "r²SCAN+rVV10", "starting_structure": "a measured one from the Crystallography Open Database"}, "ground_state": {"method": "r²SCAN+rVV10", "program": "dft", "energy_above_hull_meV_per_atom": 323, "magnetic_order": "ferromagnetic", "kind_of_order_is_decided_in_this_method": false}, "notes_on_the_results": {"notes": ["Among the atoms of Cu, Vzz lies along 2 different directions.", "By Löwdin's projections, Cu's d orbitals hold 9.40 electrons, and dxy + dx²−y² − (dxz + dyz)/2 − dz² is −0.50, with z along the axis of Vzz. These counts move charge from anions to cations, so they compare only between sites with like neighbours, and to about 0.03 electron. A positive imbalance makes Vzz more positive, but uneven p orbitals, which aren't counted, often outweigh it.", "Where the asymmetry is near 1, Vzz's sign and axis say little.", "The remaining notes are on the crystal's structure and ground state.", "The magnetic order is undecided, since the lowest states are too close to rank with confidence."]}, "run_times": {"this_property": ["r²SCAN+rVV10 single point with electric field gradients (74 atoms, 60 k-points, spin-polarised): 92 s on 16 vCPUs (Intel Xeon).", "r²SCAN+rVV10 single point (74 atoms, 60 k-points, spin-polarised): 2.9 min on 16 vCPUs (Intel Xeon).", "Together these used 71 vCPU-minutes."]}}